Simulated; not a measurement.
{"formula": "Hf3Cr2Ga6", "space_group": "Pmmn", "property": "orbital make-up of the electronic states", "method": {"name": "r²SCAN, with Löwdin's projections of the states", "program": "our DFT code", "known_error": "In our tests on 61 crystals, our DFT code and VASP agreed within 0.05 eV on a centre and 1 point on a share nine times in ten, but another choice of orbitals often changes a share by 10 to 60% of itself, and typically moves a centre by 0.1 eV, or by 0.3 for an early metal's d and 0.7 for a metal's p."}, "notes": ["Our DFT code projects the states on free atoms' orbitals, made orthogonal by Löwdin's method, and our own script averages over energy, so counts and shares are approximate.", "A shell's centre is the mean energy of the middle 80% of its filled states, over all its element's atoms, and its marks are the means around their 10% and 90% points. Its count includes its share of the bonds, so a formally empty shell has one too.", "Energies are from the Fermi level, and states are counted down to −17 eV. A shell may have gaps between its marks, so its centre is a mean and needn't be a level. Weight in a distant band can pull a mark far out, and the centre too.", "Densities of states are of both spins, and are converged to about 5%, except beside narrow peaks and in dips. Those at the Fermi level are averaged over about 0.1 eV, so beside a steep edge they take in its tail.", "The rest of the states lies in shells that aren't named, such as most elements' outer s, or in no orbital, as between the atoms. Most metals' empty p shells aren't projected on, so their neighbours' counts and shares take in part of that weight.", "These states are calculated without spin–orbit coupling, which would split Hf 5d.", "The remaining notes are on the crystal's structure and ground state.", "r²SCAN can give a metal moments that are too large, or that the real one lacks, and can choose the wrong order."], "values": {"filled_shells": {"Hf 5d": {"electrons_per_atom": 3.2, "centre_eV": -2.46, "lower_mark_eV": -6.5, "upper_mark_eV": -0.5}, "Cr 3d": {"electrons_per_atom": 5.0, "centre_eV": -2.26, "lower_mark_eV": -4.2, "upper_mark_eV": -0.9}, "Ga 4s": {"electrons_per_atom": 1.0, "centre_eV": -6.98, "lower_mark_eV": -10.3, "upper_mark_eV": -3.2}, "Ga 4p": {"electrons_per_atom": 2.2, "centre_eV": -3.53, "lower_mark_eV": -8.2, "upper_mark_eV": -1.1}}, "states_at_the_fermi_level_per_eV_per_atom": 0.49, "mean_states_per_eV_per_atom_in_ranges_from_the_fermi_level": {"−1.5 to 0 eV": 0.46, "−0.3 to 0 eV": 0.41, "0 to 0.3 eV": 0.51, "0 to 1.5 eV": 0.51}, "shares_at_the_fermi_level_percent": {"Hf 5d": 43, "Cr 3d": 28, "Ga 4p": 23, "Ga 4s": 3, "the rest": 4}, "states_at_the_fermi_level_per_eV_per_atom_of_its_element": {"Hf 5d": 0.76, "Cr 3d": 0.74, "Ga 4s": 0.028, "Ga 4p": 0.2}}, "structure": {"origin_choice": 2, "cell": {"a": 5.373, "b": 8.762, "c": 7.786}, "sites": [["Hf", "2a", 0.25, 0.25, 0.2341], ["Hf", "4e", 0.25, 0.5319, 0.6417], ["Cr", "4c", 0, 0, 0], ["Ga", "2a", 0.25, 0.25, 0.8726], ["Ga", "2b", 0.25, 0.75, 0.9167], ["Ga", "4e", 0.25, 0.558, 0.2728], ["Ga", "4f", 0.0092, 0.25, 0.551]], "relaxed_in": "r²SCAN", "starting_structure": "a calculated one from the Materials Project"}, "ground_state": {"method": "r²SCAN", "program": "our DFT code", "energy_above_hull_meV_per_atom": 0, "magnetic_order": "antiferromagnetic"}, "notes_on_the_results": {"notes": ["Within 1.5 eV of the Fermi level the density of states, per eV and atom and averaged over about 0.1 eV, is highest (0.73) at the lower end of that range. Within 1.5 eV of the Fermi level it is lowest (0.29) at −0.55 eV."]}, "run_times": {"this_property": ["Our DFT code, r²SCAN single point with density of states (22 atoms, 140 k-points, 864-point k-mesh for the density of states, spin-polarised): 5.3 min on 16 vCPUs (AMD EPYC)."]}}